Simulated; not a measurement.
{"formula": "La5RuGa2", "space_group": "Pbam", "property": "relaxed structure and formation energy", "method": {"name": "r²SCAN", "program": "dft", "known_error": "On alloys and other crystals with few anions or none in our tests, it missed measured formation enthalpies by 0.05 eV per atom and volumes by 1.5% on average. Its competing phases and elements may have used any of our builds. Put on one zero, their energies agreed within 0.13 meV per atom in nine of ten, but about one magnetic run in fifty ended in another state."}, "notes": ["A learned potential took the relaxation's first steps, and DFT finished it. No distortion of lower symmetry was looked for, except any that an order of spins or orbitals brings, so the crystal may be unstable against one.", "The hull is built from a list of measured and predicted phases of these elements, in the same method. Most of those were relaxed by a learned potential and then loosely by DFT, which in a few left the potential's cell as it was.", "In our tests the cohesive energies of 22 transition metals missed by 0.4 eV per atom on average, and a compound carries its elements' errors in proportion.", "The states at the Fermi level are averaged over about 0.1 eV.", "A label such as La1 counts that element's sites, in the structure's order.", "The formation energy is relative to double hcp La, hcp Ru and α-Ga.", "Our list of phases has no other structure of this formula, so none was compared."], "structure": {"cell": {"a": 8.089, "b": 12.216, "c": 4.765}, "sites": [["La", "2a", 0, 0, 0], ["La", "4g", 0.1434, 0.2987, 0], ["La", "4h", 0.1864, 0.5754, 0.5], ["Ru", "2c", 0, 0.5, 0], ["Ga", "4h", 0.0706, 0.8331, 0.5]], "relaxed_in": "r²SCAN", "before_relaxation": {"source": "a calculated one from the Alexandria database", "space_group": "Pbam", "cell": {"a": 8.12, "b": 12.179, "c": 4.768}, "sites": [["La", "2a", 0, 0, 0], ["La", "4g", 0.1435, 0.2962, 0], ["La", "4h", 0.1861, 0.5735, 0.5], ["Ru", "2c", 0, 0.5, 0], ["Ga", "4h", 0.072, 0.8337, 0.5]]}}, "values": {"formation_energy_eV_per_atom": -0.49, "energy_above_hull_meV_per_atom": 2, "cohesive_energy_eV_per_atom": 4.44, "band_gap_eV": 0.0, "states_at_fermi_level_per_eV_per_atom": 0.85, "unenhanced_sommerfeld_coefficient_mJ_per_K2_per_mol_of_atoms": 2.01, "density_g_per_cm3": 6.6, "volume_Å3_per_atom": 29.43, "magnetic_order": "none", "dimensions_of_bonding": 3, "is_polar": false, "nearest_neighbours_Å": {"La–Ru": 2.72, "La–Ga": 3.19}, "neighbours": {"La1": "4 Ga at 3.19 Å and 8 La (4 at 3.60, 2 at 3.79 and 2 at 3.83 Å)", "La2": "1 Ru at 2.72 Å, 4 Ga (2 at 3.35 and 2 at 3.36 Å) and 6 La at 3.79 to 3.89 Å", "La3": "2 Ru at 2.97 Å (107° apart), 3 Ga (1 at 3.28, 1 at 3.30 and 1 at 3.55 Å) and 7 La at 3.53 to 3.89 Å", "Ru": "6 La (2 at 2.72 and 4 at 2.97 Å) [octahedron, angles 73 to 107°]", "Ga": "9 La at 3.19 to 3.55 Å"}, "lowest_mixture_of_other_formulas": [{"formula": "La3RuGa", "space_group": "Pnma", "share_of_atoms": 0.547, "formation_energy_eV_per_atom": -0.484, "structure_is_by_analogy": true}, {"formula": "La5Ga3", "space_group": "P4/ncc", "share_of_atoms": 0.375, "formation_energy_eV_per_atom": -0.557, "structure_is_from": "the Materials Project"}, {"formula": "La4Ru", "space_group": "I4_1/amd", "share_of_atoms": 0.078, "formation_energy_eV_per_atom": -0.244, "structure_is_from": "Alexandria"}], "energy_above_that_mixture_meV_per_atom": 2}, "notes_on_the_results": {"notes": ["The relaxed crystal is itself among the listed phases, one from Alexandria.", "No lower state came from starting with parallel or opposed spins."]}, "run_times": {"relaxation_and_ground_state": ["The learned potential PET-MAD, first guess at the structure, which DFT may not use (16 atoms): 14 s on 4 vCPUs (AMD EPYC).", "r²SCAN single point, 2 runs (16 atoms): 18 s (60 k-points, light settings) and 48 s (24 k-points, spin-polarised) on 4 vCPUs (AMD EPYC).", "r²SCAN single point, 10 runs (16 atoms): from 13 s to 28 s (both of those: 60 k-points, spin-polarised, light settings) on 16 vCPUs (AMD EPYC), summing to 3.0 min.", "r²SCAN relaxation (16 atoms, 96 k-points, 6 steps): 24 s on 16 vCPUs (AMD EPYC).", "r²SCAN single point with band energies (16 atoms, 96 k-points, bands at 108 k-points): 34 s on 16 vCPUs (AMD EPYC).", "Together these used 69 vCPU-minutes."]}}